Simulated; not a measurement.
{"formula": "Mg2CdSeS2", "space_group": "Cmc2_1", "property": "Raman spectrum", "method": {"name": "harmonic modes at Γ, from force constants by displacements in r²SCAN+rVV10, and Born charges and Raman tensors by perturbation theory in r²SCAN, with Placzek's formula for a powder's areas at 532 nm and 300 K, off resonance", "program": "The DFT code, with our own scripts for the modes, their symmetries and their areas", "known_error": "In our tests on 40 insulators, half of 110 measured Raman lines were met within 1.4%, and nine in ten within 7%; the line of largest area was the one that is measured strongest in 8 of 10 crystals (whose spectra we took from memory), and no efficiency was set against a measured one."}, "notes": ["Strongest means of largest area. Widths aren't calculated, and a narrow line may stand taller.", "Only a few kinds of bond are examined in naming a mode's motion, so it may also stretch others.", "Stability away from Γ wasn't calculated.", "The remaining notes are on the crystal's structure and ground state.", "The gap in r²SCAN+rVV10 is typically 20 to 30% too narrow, by our tests."], "caution": "Some of these results are doubtful; see the notes after them.", "values": {"lines_allowed_by_symmetry": 33, "strongest_line_cm-1": 159, "strongest_line_percent_of_area": 22, "strongest_line_efficiency_1e-9_per_cm_per_sr": 49, "total_efficiency_1e-9_per_cm_per_sr": 220, "lines": [{"frequency_cm-1": 51, "symmetry": "A1", "area_percent_of_strongest": 26, "kinetic_energy_and_motion": "Cd 57%, Se 25%"}, {"frequency_cm-1": 54, "symmetry": "A2", "area_percent_of_strongest": 9, "kinetic_energy_and_motion": "Cd 57%, S 17%, Se 16%"}, {"frequency_cm-1": 69, "symmetry": "B2", "area_percent_of_strongest": 10, "kinetic_energy_and_motion": "Cd 71%, Se 23%"}, {"frequency_cm-1": 87, "symmetry": "A1", "area_percent_of_strongest": 37, "kinetic_energy_and_motion": "Cd 34%, S 34%, Mg 29%"}, {"frequency_cm-1": 95, "symmetry": "A2", "area_percent_of_strongest": 60, "kinetic_energy_and_motion": "Se 51%, Cd 23%, Mg 19%"}, {"frequency_cm-1": 100, "symmetry": "B1", "area_percent_of_strongest": 16, "kinetic_energy_and_motion": "Cd 44%, Se 34%, Mg 16%"}, {"frequency_cm-1": 101, "symmetry": "B2", "area_percent_of_strongest": 15, "kinetic_energy_and_motion": "S 36%, Mg 30%, Cd 30%"}, {"frequency_cm-1": 129, "symmetry": "A1", "area_percent_of_strongest": 37, "kinetic_energy_and_motion": "S 37%, Mg 34%, Cd 27%"}, {"frequency_cm-1": 139, "symmetry": "A2", "area_percent_of_strongest": "<1", "kinetic_energy_and_motion": "Mg 49%, S 48%"}, {"frequency_cm-1": 147, "symmetry": "B1", "area_percent_of_strongest": "<1", "kinetic_energy_and_motion": "Mg 49%, S 48%"}, {"frequency_cm-1": 159, "symmetry": "A1", "area_percent_of_strongest": 100, "kinetic_energy_and_motion": "Se 65%, Cd 18%"}, {"frequency_cm-1": 165, "symmetry": "B2", "area_percent_of_strongest": 3, "kinetic_energy_and_motion": "Se 51%, Cd 34%"}, {"frequency_cm-1": 175, "symmetry": "B2", "area_percent_of_strongest": 3, "kinetic_energy_and_motion": "Se 77%, Cd 20%"}, {"frequency_cm-1": 179, "symmetry": "A1", "area_percent_of_strongest": 13, "kinetic_energy_and_motion": "Se 69%, Cd 22%"}, {"frequency_cm-1": 208, "symmetry": "B1", "area_percent_of_strongest": "<1", "kinetic_energy_and_motion": "S 46%, Se 23%, Mg 23%"}, {"frequency_cm-1": 216, "symmetry": "A2", "area_percent_of_strongest": 4, "kinetic_energy_and_motion": "S 52%, Mg 32%"}, {"frequency_cm-1": 234, "symmetry": "B2", "area_percent_of_strongest": 2, "kinetic_energy_and_motion": "S 56%, Mg 28%"}, {"frequency_cm-1": 246, "symmetry": "B2", "area_percent_of_strongest": "<1", "kinetic_energy_and_motion": "S 55%, Mg 36%"}, {"frequency_cm-1": 247, "symmetry": "A2", "area_percent_of_strongest": "<1", "kinetic_energy_and_motion": "S 65%; stretches Cd–S"}, {"frequency_cm-1": 258, "symmetry": "B1", "area_percent_of_strongest": 6, "kinetic_energy_and_motion": "S 57%, Mg 29%; stretches Cd–S"}, {"frequency_cm-1": 263, "symmetry": "A1", "area_percent_of_strongest": 19, "kinetic_energy_and_motion": "S 85%; stretches Cd–S"}, {"frequency_cm-1": 283, "symmetry": "A1", "area_percent_of_strongest": 53, "kinetic_energy_and_motion": "Mg 84%"}, {"frequency_cm-1": 297, "symmetry": "A2", "area_percent_of_strongest": "<1", "kinetic_energy_and_motion": "Mg 68%, S 23%"}, {"frequency_cm-1": 301, "symmetry": "B1", "area_percent_of_strongest": "<1", "kinetic_energy_and_motion": "Mg 54%, S 35%"}, {"frequency_cm-1": 312, "symmetry": "B2", "area_percent_of_strongest": 2, "kinetic_energy_and_motion": "Mg 54%, S 45%; stretches Mg–S"}, {"frequency_cm-1": 333, "symmetry": "B1", "area_percent_of_strongest": 2, "kinetic_energy_and_motion": "Mg 65%, S 35%; stretches Mg–S"}, {"frequency_cm-1": 335, "symmetry": "B2", "area_percent_of_strongest": "<1", "kinetic_energy_and_motion": "Mg 68%, S 31%; stretches Mg–S"}, {"frequency_cm-1": 336, "symmetry": "A2", "area_percent_of_strongest": "<1", "kinetic_energy_and_motion": "Mg 62%, S 38%; stretches Mg–S"}, {"frequency_cm-1": 341, "symmetry": "A1", "area_percent_of_strongest": 5, "kinetic_energy_and_motion": "Mg 54%, S 46%; stretches Mg–S"}, {"frequency_cm-1": 344, "symmetry": "A2", "area_percent_of_strongest": 3, "kinetic_energy_and_motion": "S 50%, Mg 50%; stretches Mg–S"}, {"frequency_cm-1": 345, "symmetry": "B1", "area_percent_of_strongest": 1, "kinetic_energy_and_motion": "S 52%, Mg 48%; stretches Mg–S"}, {"frequency_cm-1": 347, "symmetry": "A1", "area_percent_of_strongest": 7, "kinetic_energy_and_motion": "Mg 50%, S 50%; stretches Mg–S"}, {"frequency_cm-1": 351, "symmetry": "B2", "area_percent_of_strongest": 7, "kinetic_energy_and_motion": "Mg 54%, S 45%; stretches Mg–S"}], "optical_modes_by_where_symmetry_allows_them": {"Raman": "8A2", "Raman and infrared": "9A1 + 7B1 + 9B2"}, "mean_electronic_permittivity": 4.46}, "structure": {"cell": {"a": 12.379, "b": 7.112, "c": 6.644}, "sites": [["Mg", "8b", 0.1739, 0.1601, 0], ["Cd", "4a", 0, 0.3201, 0.4829], ["Se", "4a", 0, 0.3205, 0.8823], ["S", "8b", 0.1735, 0.1604, 0.3684]], "relaxed_in": "r²SCAN+rVV10", "starting_structure": "a calculated one from the Alexandria database"}, "ground_state": {"method": "r²SCAN+rVV10", "program": "dft", "energy_above_hull_meV_per_atom": 59, "magnetic_order": "none"}, "notes_on_the_results": {"notes": ["In the vibration at 159 cm⁻¹, with the largest move of an atom taken as 0.1 Å, the first-order changes of length include +0.01 to +0.02 Å for Mg–S (2.44 to 2.45 Å long), +0.02 Å for Mg–Se (2.56 Å long) and −0.13 to −0.03 Å for Cd–Se (2.64 to 2.65 Å long).", "With a least direct gap of only 2.93 eV in r²SCAN+rVV10, the Raman strengths are rough, and in our test a gap of 1.2 eV gave ZnO the wrong strongest line. They grow fast as a gap narrows, so any error in the gap shows in them, and a laser of 2.33 eV that is near the real gap, or above it, gives other strengths, by resonance.", "Polar modes are given at their transverse frequencies, with only the Raman area that is scattered within about 15 cm⁻¹ of those. Their longitudinal and oblique waves scatter at other frequencies, up to 402 cm⁻¹, and are left out of the lines, the total and the shares."]}, "run_times": {"this_property": ["r²SCAN+rVV10 finite-difference Γ-point phonons with their ground state (12 atoms, 72 k-points): 1.9 min on 16 vCPUs (AMD EPYC).", "r²SCAN DFPT permittivity and Born charges with their ground state (12 atoms, 72 k-points, further k-points of its own for the field's response): 50 s on 16 vCPUs (Intel Xeon).", "r²SCAN DFPT Raman tensors and χ⁽²⁾ with their ground state (12 atoms, 4×4×4 k-mesh, further k-points of its own for the field's response): 2.0 min on 16 vCPUs (AMD EPYC).", "Together these used 75 vCPU-minutes."]}}